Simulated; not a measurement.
{"formula": "Pd8InSe2", "space_group": "Cm", "property": "electric field gradients and quadrupole couplings", "method": {"name": "r²SCAN", "program": "dft", "known_error": "In our tests on 74 crystals, 83 quadrupole couplings of various elements lay typically 10% from the measured ones, and within 25% four times in five, though small ones can be far off."}, "notes": ["The gradients are for atoms at rest. Vzz is the tensor's principal value of largest size. A coupling is the size of eQVzz/h, for the isotope's tabulated quadrupole moment Q (Stone, IAEA, INDC(NDS)-0833, 2021). A site's number counts its element's sites in the structure's order.", "Spin–orbit coupling is left out, which can move the gradients at and beside In. In our tests it moved some heavy elements' by next to nothing, and Bi's in Bi₂Se₃ by over half."], "caution": "Some of these results are doubtful; see the notes after them.", "values": {"sites": {"Pd1": {"Vzz_1e21_V_per_m2": null}, "Pd2": {"Vzz_1e21_V_per_m2": null}, "Pd3": {"Vzz_1e21_V_per_m2": null}, "Pd4": {"Vzz_1e21_V_per_m2": null}, "Pd5": {"Vzz_1e21_V_per_m2": null}, "In": {"Vzz_1e21_V_per_m2": 11.9, "asymmetry": 0.26, "Vzz_axis": "along a", "isotope": "115In", "quadrupole_coupling_size_MHz": 221, "highest_NQR_line_MHz": 36.7}, "Se": {"Vzz_1e21_V_per_m2": 4.31, "asymmetry": 0.64}}}, "structure": {"cell": {"a": 7.08, "b": 12.669, "c": 4.787, "beta": 123.73}, "sites": [["Pd", "2a", 0, 0, 0], ["Pd", "2a", 0.2336, 0, 0.706], ["Pd", "4b", 0.1104, 0.3841, 0.7619], ["Pd", "4b", 0.3932, 0.1968, 0.0661], ["Pd", "4b", 0.4152, 0.3286, 0.5665], ["In", "2a", 0.6448, 0, 0.2921], ["Se", "4b", 0.1872, 0.1607, 0.3625]], "relaxed_in": "r²SCAN", "starting_structure": "a calculated one from the Alexandria database"}, "ground_state": {"method": "r²SCAN", "program": "dft", "energy_above_hull_meV_per_atom": 59, "magnetic_order": "none"}, "notes_on_the_results": {"notes": ["In 10²¹ V/m², Vzz comes out as −3.43 (asymmetry 0.97) at Pd1, −4.12 (asymmetry 0.17) at Pd2, +3.56 (asymmetry 0.70) at Pd3, −4.34 (asymmetry 0.92) at Pd4 and +2.35 (asymmetry 0.79) at Pd5. That isn't given as a value, since it's what is left of large parts that cancel, on which our codes have disagreed.", "By Löwdin's projections, In's p orbital along the axis of Vzz holds 0.60 electrons, and the two across it 0.75 each on average. These counts move charge from anions to cations, so they compare only between sites with like neighbours, and to about 0.03 electron. In our tests an imbalance of under 0.2 electron followed the gradient poorly.", "At Se, a coarser mesh of k-points may change the gradient by up to a quarter, or by 0.04 × 10²¹ V/m² where it is small.", "Where the asymmetry is near 1, Vzz's sign and axis say little."]}, "run_times": {"this_property": ["r²SCAN single point with electric field gradients, 2 runs (11 atoms): 18 s (504 k-points) and 67 s (1,080 k-points) on 16 vCPUs.", "r²SCAN single point (11 atoms, 504 k-points): 89 s on 16 vCPUs (Intel Xeon).", "Together these used 46 vCPU-minutes."]}}